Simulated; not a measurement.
{"step": "Si–H + H₂O → Si–OH + H₂", "site": "a dangling bond on Si, backed by two C and one N", "place": "0.6 Å into the 4H-SiC from interface 1, 4H-SiC(11-20) under nitrided SiO₂", "stack": "nitrided SiO₂ on 4H-SiC(11-20)", "series": ["a molecule that takes the H off one passivated site (at H162, a dangling bond on Si, backed by two C and one N) in a stack of nitrided SiO₂ on 4H-SiC(11-20), by the molecule", "water at one passivated site (at H162, a dangling bond on Si, backed by two C and one N) in a stack of nitrided SiO₂ on 4H-SiC(11-20), by the passivant", "the step X–H + H₂O → X–OH + H₂ (X is the site's own atom), at the dangling bonds in a stack of nitrided SiO₂ on 4H-SiC(11-20)"], "model": "The clean cell has 251 atoms and is 10.7 × 10.1 Å in the plane. It repeats 15 Å of 4H-SiC and 12 Å of amorphous SiO₂, with no vacuum. In the plane the 4H-SiC has r²SCAN's lattice constant (a = 3.078 Å). The film is one small, fully bonded network of about 2.3 g/cm³, which stands in for the glass. Each face has seven Si–O and one C–Si bonds to the film, with six threefold N atoms in place of C. The cell is one of 48 networks that were annealed by switching bonds under a model of springs, with four H atoms on chosen sorts of site. The learned potential PET-MAD relaxed the lowest, and r²SCAN chose among eight for a low energy, a clean gap, a small field in the channel and a usual density. The cell was aged until 47 anneals and pushes with PET-MAD proposed nothing that r²SCAN put 0.01 eV lower. r²SCAN then relaxed its atoms and its period. A real interface has many local structures, and this is only one.", "method": "Plane-wave PAW DFT in our DFT code, with waves that fade out about a cutoff of 510 eV and end at 561, the one k-point (¼, ¼, ¼) and 0.01 eV of Gaussian smearing. A model of springs sketched routes for this step, with its possible partners and the sides from which they meet. A learned potential followed those, and proposed 3 routes. The meta-GGA r²SCAN took a single point at each one's top, and relaxed the ends of the lowest 2, with all atoms free in a fixed lattice. It ran a climbing-image nudged elastic band of five inner images on 1 of them. The screened hybrid HSE06 then relaxed that route's ends and band again. The values in the double range-separated hybrid HISS are single points on HSE06's structures. The values in r²SCAN+rVV10 and the GGA RPBE are single points on r²SCAN's structures. The periodic images of each stage's fitted dipole are removed by this study's own model of layered dielectrics. Every functional's start, top and end were solved with a search for lower electronic states. This is one step at one site of one model, and another mechanism can be lower. The energies have no vibrations, tunnelling or temperature.", "known_errors": "Against 10 measured activation energies of H₂'s reaction with dangling bonds and of the H's loss, with zero-point terms, HSE06 was 0.35 eV off on average (16% of their size). That missed our marks, but beat predicting no change between like cases. The others' mean misses were: HISS 0.36 eV (17%), r²SCAN 0.39 eV (18%). At the Si and Ge of a channel, its barriers counted from H₂ in the gas were on average 0.33 eV too low (21%), and its energies to free an H atom 0.48 eV too high (18%). Some of the measured barriers count from H₂ dissolved in the oxide, which could move that first error by 0.1 eV (6%) either way. Those are all in Si, SiGe, SiC or SiO₂, and no other material's, passivant's or step's energy was checked. In 162 cases drawn at random, a wider search from another seed found a top over 0.1 eV lower in r²SCAN for 11, by up to 1.05 eV (65% of its barrier). In 124 cases, VASP's r²SCAN barrier on the same structures differed by 0.01 eV on average (0.9%).", "conventions": "The reaction energy is the end's less the start's. Each is this route's own local minimum, with the reactants or the products side by side, and their lowest form can lie well under it. Atoms keep their numbers in the clean stack, but for added ones and the site's own H, which follow those, and z runs across the layers. Each near atom is given in one periodic image, so a bond may cross the cell's edge. An IAO charge is an atom's charge in our DFT code's intrinsic atomic orbitals.", "bonds_in_HSE06": {"broken": ["Si157–H252", "O253–H255"], "formed": ["Si157–O253", "H252–H255"]}, "barrier_eV": {"HSE06": 1.1, "HISS": 1.28, "r²SCAN": 1.07, "r²SCAN+rVV10": 1.04, "RPBE": 0.92}, "reverse_barrier_eV": {"HSE06": 1.45, "HISS": 1.63, "r²SCAN": 1.5, "r²SCAN+rVV10": 1.49, "RPBE": 1.38}, "reaction_energy_eV": {"HSE06": -0.35, "HISS": -0.35, "r²SCAN": -0.43, "r²SCAN+rVV10": -0.45, "RPBE": -0.46}, "eV over the neutral passivated site alone and H₂O in the gas": {"start": {"HSE06": 0.55, "HISS": 0.43, "r²SCAN": 0.33, "r²SCAN+rVV10": 0.11, "RPBE": 1.16}, "top": {"HSE06": 1.65, "HISS": 1.71, "r²SCAN": 1.4, "r²SCAN+rVV10": 1.16, "RPBE": 2.08}, "end": {"HSE06": 0.21, "HISS": 0.09, "r²SCAN": -0.1, "r²SCAN+rVV10": -0.33, "RPBE": 0.7}}, "agreement_of_the_functionals": {"spread_of_the_barrier": "0.36 eV, or 33% of HSE06's barrier", "all_give_the_reaction_energy_one_sign": true}, "paths": {"HSE06": {"distance_along_it_angstrom": [0.0, 0.95, 2.17, 2.95, 4.13, 5.53, 7.21], "uncorrected_energy_eV": [0.0, 0.14, 0.27, 0.32, 1.11, -0.23, -0.35], "lengths_angstrom": {"Si157–H252": [1.45, 1.45, 1.47, 1.49, 1.72, 2.81, 3.7], "Si157–O253": [3.28, 2.85, 2.3, 2.04, 1.8, 1.64, 1.64], "H252–H255": [1.91, 1.86, 1.99, 1.96, 1.09, 0.74, 0.73], "O253–H255": [0.96, 0.96, 0.96, 0.96, 1.14, 1.92, 2.18]}}, "r²SCAN": {"distance_along_it_angstrom": [0.0, 1.25, 2.5, 3.65, 4.71, 5.89, 7.02], "uncorrected_energy_eV": [0.0, 0.22, 0.33, 1.07, -0.17, -0.39, -0.43], "lengths_angstrom": {"Si157–H252": [1.46, 1.46, 1.49, 1.7, 2.47, 3.26, 3.75], "Si157–O253": [3.26, 2.66, 2.04, 1.81, 1.66, 1.64, 1.64], "H252–H255": [1.88, 1.91, 1.96, 1.09, 0.74, 0.73, 0.73], "O253–H255": [0.96, 0.96, 0.97, 1.14, 1.82, 2.04, 2.17]}}}, "hydrogen's_vibrations_in_r²SCAN": {"moving_atoms_with_all_others_held": ["H252", "H255"], "harmonic_modes_per_cm": {"start": [469, 734, 817, 1199, 2367, 3677], "top": ["1232i", 708, 1086, 1196, 1793, 2019], "end": [360, 441, 457, 677, 861, 4545]}, "zero_point_energy_to_add_eV": {"barrier": {"H": -0.153, "D": -0.108}, "reverse_barrier": {"H": -0.034, "D": -0.024}, "reaction_energy": {"H": -0.119, "D": -0.084}}}, "rates": {"about": "Estimates as (kT/h) exp(−barrier/kT), with any zero-point term above, and with no entropy or tunnelling. They are for atoms that already lie as at that end, so the supply of a reactant isn't in them. A barrier under 0.15 eV has none, nor has a path with no top between its ends, or an end that is held or that lies over a dip. The isotope ratio is from the harmonic partition functions of the modes above. An error of 0.1 eV is a factor of 18 at 125 °C, and of 6 at 400 °C.", "forward at 125 °C": {"log10_per_second": {"HSE06": 0.9, "HISS": -1.3, "r²SCAN": 1.3, "r²SCAN+rVV10": 1.7, "RPBE": 3.2}, "spread_in_decades": 4.5, "rate_over_that_with_D_for_every_moving_H": 4.4}, "forward at 400 °C": {"log10_per_second": {"HSE06": 6.1, "HISS": 4.7, "r²SCAN": 6.3, "r²SCAN+rVV10": 6.5, "RPBE": 7.4}, "spread_in_decades": 2.7, "rate_over_that_with_D_for_every_moving_H": 2.6}, "reverse at 125 °C": {"log10_per_second": {"HSE06": -5.0, "HISS": -7.3, "r²SCAN": -5.6, "r²SCAN+rVV10": -5.5, "RPBE": -4.1}, "spread_in_decades": 3.2, "rate_over_that_with_D_for_every_moving_H": 2.2}, "reverse at 400 °C": {"log10_per_second": {"HSE06": 2.5, "HISS": 1.2, "r²SCAN": 2.2, "r²SCAN+rVV10": 2.2, "RPBE": 3.1}, "spread_in_decades": 1.9, "rate_over_that_with_D_for_every_moving_H": 2.1}}, "electrons_in_HSE06": {"gap of 4H-SiC, eV": 3.13, "start": {"iao_charges": {"H252": -0.12, "O253": -0.77, "H254": 0.38, "H255": 0.37, "Si157": 1.05}}, "top": {"iao_charges": {"H252": -0.25, "O253": -0.73, "H254": 0.4, "H255": 0.34, "Si157": 1.24}}, "end": {"iao_charges": {"H252": -0.03, "O253": -0.82, "H254": 0.41, "H255": 0.04, "Si157": 1.38}}}, "ends_in_HSE06": {"start": [{"atom": "H252", "bonds_angstrom": {"Si157": 1.454}}, {"atom": "O253", "bonds_angstrom": {"H255": 0.958, "H254": 0.961}, "bond_angles_degrees": [105.0]}, {"atom": "H254", "bonds_angstrom": {"O253": 0.961}}, {"atom": "H255", "bonds_angstrom": {"O253": 0.958}}, {"atom": "Si157", "bonds_angstrom": {"H252": 1.454, "N148": 1.767, "C144": 1.882, "C158": 1.899}, "bond_angles_degrees": [103.3, 105.3, 108.4, 112.1, 112.7, 114.6]}], "end": [{"atom": "H252", "bonds_angstrom": {"H255": 0.733}}, {"atom": "O253", "bonds_angstrom": {"H254": 0.96, "Si157": 1.635}, "bond_angles_degrees": [116.4]}, {"atom": "H254", "bonds_angstrom": {"O253": 0.96}}, {"atom": "H255", "bonds_angstrom": {"H252": 0.733}}, {"atom": "Si157", "bonds_angstrom": {"O253": 1.635, "N148": 1.756, "C144": 1.887, "C158": 1.894}, "bond_angles_degrees": [102.6, 106.2, 109.4, 110.4, 111.7, 116.3]}]}, "near_atoms_in_HSE06_angstrom": {"start": {"H255": [0.2, -0.74, 1.26], "H252": [0.31, -0.23, -0.58], "O253": [1.15, -0.84, 1.35], "Si157": [1.04, 0.24, -1.74], "H254": [1.39, -0.28, 2.09], "O228": [-1.6, -1.2, 1.59], "C158": [1.09, 2.14, -1.7], "O220": [-1.5, 1.39, 2.01], "O243": [-1.4, 2.35, -0.42], "O198": [-1.61, -2.53, -0.6], "C144": [0.09, -0.42, -3.23], "Si188": [-1.6, -2.68, 0.97], "O194": [1.63, 2.54, 1.18], "Si183": [-2.15, -0.01, 2.52], "N148": [2.63, -0.53, -1.9], "N156": [-2.7, -0.41, -1.97], "Si169": [-2.13, 2.47, 0.99], "O224": [-0.24, -3.36, 1.43], "O231": [3.58, -1.2, 2.06], "Si155": [-2.58, -2.17, -1.84], "Si147": [2.67, -2.28, -1.63], "O244": [2.4, 0.91, 3.11], "Si185": [1.97, 2.44, 2.75], "O199": [0.29, -2.06, 3.79], "O235": [-3.74, -0.03, 2.29], "Si167": [0.59, -3.33, 2.81], "Si186": [3.32, -2.68, 1.52], "O251": [-3.71, 2.12, 0.87], "Si184": [3.82, 0.16, 2.84], "Si149": [-4.28, 0.33, -1.76], "O234": [2.14, -3.41, 2.36], "O215": [-4.78, -0.01, -0.23], "Si170": [-4.58, 0.8, 1.17], "Si129": [3.62, 0.18, -3.21]}, "top, those over 0.1 Å from the start": {"H255": [0.0, 0.0, 0.0], "H252": [-0.55, 0.34, -0.88], "O253": [1.05, -0.43, 0.07], "Si157": [1.0, 0.22, -1.6], "H254": [1.76, -0.4, 0.74], "O243": [-1.5, 2.53, -0.38], "Si169": [-2.23, 2.54, 1.03], "O231": [3.06, -1.05, 1.9], "O244": [2.38, 1.02, 3.23], "Si186": [3.24, -2.62, 1.51], "O251": [-3.8, 2.14, 0.92], "Si184": [3.66, 0.14, 2.83]}, "end, those over 0.1 Å from the start": {"H255": [-1.55, 0.19, 0.16], "H252": [-2.24, 0.18, -0.09], "O253": [0.52, -0.33, -0.26], "H254": [0.87, 0.09, 0.53], "O228": [-1.54, -1.27, 1.84], "O220": [-1.51, 1.44, 2.1], "O243": [-1.39, 2.51, -0.34], "O198": [-1.64, -2.4, -0.56], "N156": [-2.76, -0.44, -2.05], "O231": [3.12, -1.08, 1.92], "O244": [2.4, 1.01, 3.22], "Si184": [3.69, 0.13, 2.81]}}, "run_times": ["r²SCAN relaxation in our DFT code (251 atoms): 35 s on 16 vCPUs (AMD EPYC).", "r²SCAN single point with a search for lower states in our DFT code, 4 runs (251 to 254 atoms): 76 to 402 s each on 16 vCPUs (AMD EPYC, Intel Xeon, Intel Xeon Platinum 8488C).", "sketches of the reaction's routes from a model of springs: 5 s on 2 vCPUs (Intel Xeon).", "searches for saddles and their ends with a learned potential, and not DFT (254 atoms): 55 s on one shared H100.", "r²SCAN single point in our DFT code, 3 runs (254 atoms): 28 to 55 s each on 16 vCPUs (AMD EPYC, Intel Xeon).", "r²SCAN relaxation of a reaction's end in our DFT code, 4 runs (254 atoms): 79 to 181 s each on 16 vCPUs (AMD EPYC, Intel Xeon).", "r²SCAN elastic band in our DFT code (254 atoms): 1,888 s on 16 vCPUs (Intel Xeon).", "HSE06 relaxation in our DFT code (251 atoms): 246 s on 16 vCPUs (AMD EPYC).", "HSE06 single point with a search for lower states in our DFT code (251 atoms): 25 s on one H200.", "HSE06 relaxation of a reaction's end in our DFT code, 2 runs (254 atoms): 434 to 479 s each on 16 vCPUs (AMD EPYC 9755).", "HSE06 elastic band in our DFT code (254 atoms): 2,894 s on 32 vCPUs (AMD EPYC 9755).", "HSE06 single point with a search for lower states in our DFT code, 3 runs (254 atoms): 1,061 to 2,286 s each on 16 vCPUs (AMD EPYC, Intel Xeon).", "HISS single point with a search for lower states in our DFT code, 3 runs (254 atoms): 878 to 1,973 s each on 16 vCPUs (Intel Xeon).", "HISS single point with a search for lower states in our DFT code (251 atoms): 45 s on one H200.", "RPBE single point with a search for lower states in our DFT code, 4 runs (251 to 254 atoms): 72 to 176 s each on 16 vCPUs (AMD EPYC, Intel Xeon, Intel Xeon 6975P-C).", "r²SCAN+rVV10 single point with a search for lower states in our DFT code, 4 runs (251 to 254 atoms): 76 to 139 s each on 16 vCPUs (AMD EPYC, Intel Xeon 6975P-C).", "r²SCAN displacements of hydrogen in our DFT code, 3 runs (254 atoms): 339 to 361 s each on 16 vCPUs (Intel Xeon 6975P-C)."]}